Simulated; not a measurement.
{"formula": "Mg2Sc3VS8", "space_group": "R-3m", "property": "refractive index and optical absorption", "method": {"name": "r²SCAN by independent particles, moved to HSE06's gap, without excitons, local fields, phonons or spin–orbit coupling", "program": "dft", "known_error": "We have no test on magnets, and in our tests on 54 other crystals with direct gaps over 1.2 eV, it missed the refractive index measured below the gap by 3% on average."}, "notes": ["HSE06 can open a false gap in a magnetic chalcogenide, pnictide or intermetallic compound of V, Cr, Fe, Co or Ni that is really a metal, or make a real gap far too wide: in one of our tests three times the measured one.", "The onsets share the error of HSE06's gap. In our tests on 44 magnetic insulators of 3d metals, HSE06 missed the measured gap, mostly an edge of absorption, by 0.7 eV on average, and was usually too wide.", "The remaining notes are on the crystal's structure and ground state.", "r²SCAN can choose the wrong magnetic order, or give one to a crystal that really has none."], "caution": "Some of these results are doubtful; see the notes after them.", "structure": {"cell": {"a": 7.487, "c": 18.202}, "sites": [["Mg", "6c", 0, 0, 0.3749], ["Sc", "9d", 0.5, 0, 0.5], ["V", "3a", 0, 0, 0], ["S", "6c", 0, 0, 0.2422], ["S", "18h", 0.1532, 0.8468, 0.0825]], "relaxed_in": "r²SCAN", "starting_structure": "a calculated one from the Materials Project"}, "values": {"refractive_index_at_long_wavelengths": 2.36, "electronic_permittivity": 5.55, "refractive_index_at_589_nm": 2.53, "refractive_index_at_589_nm_by_polarisation": {"across c": 2.5, "along c": 2.58}, "birefringence_at_long_wavelengths": 0.068, "birefringence_at_589_nm": 0.148, "abbe_number": null, "onset_of_direct_absorption_at_1_per_μm_eV": 2.29, "onset_above_band_gap_eV": 0.17, "onset_of_direct_absorption_at_10_per_μm_eV": 3.46, "direct_absorption_at_589_nm_per_μm": 0, "efficiency_of_an_ideal_solar_cell_0.5_μm_thick_by_direct_absorption_percent": 15.0}, "ground_state": {"method": "r²SCAN", "program": "dft", "energy_above_hull_meV_per_atom": 25, "magnetic_order": "antiferromagnetic"}, "notes_on_the_results": {"notes": ["Every transition is moved up by 1.36 eV, which makes the least direct gap 2.12 eV, as in HSE06. That is also its band gap.", "The transition across r²SCAN's least direct gap is forbidden or nearly so: its Kane energy 2|p|²/m is under 0.01 eV. The first transition at that point whose mean Kane energy is 1 eV or more lies 2.25 eV higher.", "Some polarisation reaches 1 per μm at 2.29 eV, and each has done so by 2.55 eV. But they don't all reach it at once until 2.89 eV. By axis, it is first reached at 2.30 eV across c and 2.29 eV along c.", "Up to 9 eV, the mean ε₂, smoothed, has peaks of 0.51 at 2.4 eV, 6.0 at 4.8 eV and 9.4 at 6.8 eV.", "The mean index rises by 0.0906 from 656 to 486 nm, for an Abbe number of 16.9, which doesn't count, since the crystal absorbs at or near those wavelengths.", "Sunlight (AM1.5G) offers 12.1 mA/cm² above the band gap of 2.12 eV, of which a film 500 nm thick on a mirror, with no reflection at its front, absorbs 9.0. With only the radiative loss of a perfect absorber with that gap, a film's efficiency would be 15.0%. That is as uncertain as the absorption near the edge.", "The shift exceeds the gap that it corrects, so the strength of the absorption near the edge is uncertain. Where that absorption is strong, the index is uncertain too, even at long wavelengths. In a magnet one shift for all transitions is crude, and those within an ion's own shell, which colour many such crystals, are missing. Its magnetic order, with its orbitals, has less symmetry than the given structure, and so adds to any difference between polarisations. Domains, or warmth, would average that part out.", "The order of its spins splits polarisations that the given structure makes alike, so the spread of the onsets is unsure, and the birefringence may owe something to that order.", "The remaining notes are on the crystal's structure and ground state.", "In its magnetic order, a distortion strains the crystal by up to 0.4% and shifts atoms by up to 0.01 Å, which is averaged out in the structure that is given.", "Without a U, the gap in r²SCAN of a compound with moments on an open d shell can be several times too narrow."]}, "run_times": {"this_property": ["HSE06 single point with band energies (28 atoms, 18 k-points, bands at 7 k-points, spin-polarised): 85 s on 32 vCPUs (AMD EPYC).", "r²SCAN single point with independent-particle optics, 2 runs (28 atoms, 72 k-points, spin-polarised): 53 s (1 k-point for the optics, 80 empty bands) and 37 min (152 empty bands) on 16 vCPUs (AMD EPYC).", "Together these used 11 vCPU-hours."]}}